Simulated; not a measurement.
{"formula": "InCrCl6", "space_group": "C2", "property": "magnetic ground state among collinear orders", "method": {"name": "r²SCAN+U+rVV10 (U = 1 eV on Cr)", "program": "dft", "known_error": "On oxides and halides with a U in our tests, it told rightly whether a magnet has a net moment or is an antiferromagnet in 158 of 184, missed measured ordered moments by 0.3 μB on average, and gave an order to 10 of 11 that really have none. Its competing phases and elements may have used any of our builds. Put on one zero, their energies agreed within 0.13 meV per atom in nine of ten, but about one magnetic run in fifty ended in another state."}, "notes": ["The moments are spins alone, and a site's is that within a sphere whose radius is about 0.4 of its atom's shortest bond.", "In our tests on five chlorides and bromides, the gap in r²SCAN with a U was up to 1.5 eV too narrow."], "caution": "Some of these results are doubtful; see the notes after them.", "structure": {"cell": {"a": 6.217, "b": 10.75, "c": 6.172, "beta": 109.23}, "sites": [["In", "2a", 0, 0, 0], ["Cr", "2a", 0, 0.6671, 0], ["Cl", "4c", 0.2234, 0.8236, 0.2393], ["Cl", "4c", 0.2325, 0.663, 0.7657], ["Cl", "4c", 0.2379, 0.5148, 0.2372]], "relaxed_in": "r²SCAN+U+rVV10 (U = 1 eV on Cr)", "starting_structure": "a calculated one from the Open Quantum Materials Database"}, "values": {"magnetic_order": "antiferromagnetic", "kind_of_order_is_decided_in_this_method": true, "net_moment_μB_per_formula_unit": 0.0, "site_moments_μB": {"Cr": [2.74, -2.74]}, "list_of_orders": [{"order": "the ground state's order (spins opposed in none of the Cr–Cr pairs at 6.17 Å, 2/3 at 6.21 Å and all at 7.17 Å)", "energy_meV_per_magnetic_atom": -1.7}, {"order": "spins opposed in all of the Cr–Cr pairs at 6.17 Å, 2/3 at 6.21 Å and all at 7.17 Å", "energy_meV_per_magnetic_atom": -1.5}, {"order": "spins opposed in all of the Cr–Cr pairs at 6.17 Å, 2/3 at 6.21 Å and none at 7.17 Å", "energy_meV_per_magnetic_atom": -1.4}, {"order": "spins opposed in none of the Cr–Cr pairs at 6.17 Å, 2/3 at 6.21 Å and none at 7.17 Å", "energy_meV_per_magnetic_atom": -1.4}, {"order": "parallel spins", "energy_meV_per_magnetic_atom": 0}]}, "ground_state": {"method": "r²SCAN+U+rVV10", "program": "dft", "energy_above_hull_meV_per_atom": 7}, "notes_on_the_results": {"notes": ["By their coarse meshes of k-points, the list's energies can be several meV off.", "Spins are parallel out to 6.17 Å, and opposed in 2/3 of the Cr–Cr pairs at 6.21 Å and in all at 7.17 Å. The spins form alternating (110) layers, 5.2 Å apart. With its spins parallel, the net moment is 3.00 μB per formula unit, which counts the spin outside the spheres too.", "This is the lowest state found from seven collinear starts. The list's distances and energies, per Cr, are from rougher runs with fewer k-points, on the structure relaxed from parallel spins. With the full k-points, and relaxed only where that promised a gain, this state lies 1.7 meV per Cr below parallel spins. Relaxing this order promised next to no gain, so its structure is the one to which the parallel start relaxed. The list leaves out further states, from +0.1 up."]}}